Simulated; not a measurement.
{"molecule": "AlMe2F", "what": "The cross section and rate for the ionisation of fluorodimethylaluminium by electrons, with its polarisability, in the gas", "formula": "C2H6AlF", "ligands": {"Me": "methyl"}, "about": "Each species is calculated as one molecule in vacuum, in its lowest form found. Molecules are chosen to fill series, and some have never been made.", "series": ["The ions of MMe2F, in the gas", "The ions of AlFX2, in the gas", "The ions of AlMe2X, in the gas", "The ions of AlMeₙF, in the gas", "The ions of AlMe₃₋ₙFₙ, in the gas"], "method": {"structure": "The lowest form found of the neutral, a singlet, from starts that the learned potential OrbMol-v2 proposed. It was relaxed in ωB97X-D3(BJ), in PySCF.", "cross_section": "The binary-encounter-Bethe (BEB) model of Kim and Rudd (Phys. Rev. A 50, 3954), a formula with no fitted constant, on the binding and kinetic energies of Hartree–Fock orbitals from PySCF 2.15.1. Those are in def2-TZVP. The level with the largest share (98%) of the orbital that ωB97X-D3(BJ)'s ion lacks is moved to ωB97M-V's vertical ionisation energy, as is any that lies above that, and the others keep Hartree–Fock's energies, which are often too deep. The rates depend strongly on those levels, so they're rougher than the peak. It's the total over all the ions that a collision gives, but leaves out excitation followed by autoionisation. Orbitals of like energies are listed together. Atoms beyond Ne have that basis uncontracted, and SBKJC core potentials, after Huo and Kim (Chem. Phys. Lett. 319, 576). Ionisation from those cores is left out.", "on_G₀W₀'s_levels": "The same sum, on ωB97X-D3(BJ)'s orbitals in that basis, with their binding energies from PySCF's G₀W₀ (density-fitted, by analytic continuation), and with no level moved. Each estimates a band of the photoelectron spectrum, without spin–orbit coupling, though beyond about 20 eV a real band often breaks up into satellites. Levels that DFT puts deeper than 40 eV only keep DFT's energies, and are marked so. A level's make-up is Löwdin's, in the free atoms' orbitals.", "dipole_and_polarisability": "ωB97M-V without its VV10 term, in PySCF, with all electrons in x2c-TZVPPall and diffuse functions. The polarisability is the electronic part alone, from the dipole in small static fields."}, "checks_against_measurements": ["On 13 measured peak cross sections of main-group molecules (etchants, CO2 and halides of Si, Ga, Ge and Sn), BEB on Hartree–Fock's levels is off by a mean of 1.54 Å² (20.6%), and it misses the limits that were set beforehand (20% in values, 50% in their differences, and 85% of those with the right sign). Its mean signed error is -9.8%, and its largest is 3.71 Å². Its differences between related molecules are 38% off, and 10 of the 11 that are clearly not zero have the right sign. On those 13, BEB on G₀W₀'s levels is off by 22.7%, and misses the limits too. On 7 more (alcohols, oxides of nitrogen and C2H2), which are too few to judge, the two are off by 12.5% and 20.6%, or 16.1% and 19.5% with a rough value for SiMe4.", "The rates, and the cross sections away from the peak, aren't checked.", "On 240 measured photoelectron bands up to 20 eV, of 50 small closed-shell molecules with no metal (matched in order), G₀W₀ is off by a mean of 0.24 eV (1.6%) and at most 1.0 eV, which passes the limit of 3% that was set beforehand. On 58 measured first bands of closed shells, many with heavy atoms, G₀W₀ is off by a mean of 0.15 eV (1.3%) and at most 0.5 eV, which passes the limit of 3% that was set beforehand. Radicals' aren't checked.", "On 16 measured polarisabilities (of hydrides, halides, three metallocenes and OsO4), ωB97M-V is off by a mean of 0.31 Å³ (3.6%), which passes the limit of 6% that was set beforehand, as do its trends. It had no case like this one, so this counts as unchecked."], "vertical_ionisation_energy_eV": {"ωB97M-V": 10.28, "PBE0-D3(BJ)": 10.05, "r²SCAN-D4": 9.88, "B2GP-PLYP-D3(BJ)": 10.25, "CCSD(T)": 10.42}, "Hartree–Fock_orbitals_[binding_eV,kinetic_eV,electrons]": [[11.0, 28.9, 2, "moved to the ionisation energy"], [13.1, 26.4, 2], [14.8, 26.3, 6], [15.0, 24.5, 2], [16.5, 77.8, 4], [17.9, 74.5, 2], [25.2, 32.1, 4], [41.3, 104.0, 2], [304.7, 435.9, 4], [713.9, 1013.4, 2]], "BEB_cross_section_Å²": {"12 eV": 0.23, "15 eV": 0.795, "20 eV": 2.94, "30 eV": 6.09, "50 eV": 8.74, "70 eV": 9.36, "100 eV": 9.19, "200 eV": 7.39, "500 eV": 4.39, "1000 eV": 2.67}, "its_peak": {"eV": 77, "Å²": 9.39}, "BEB_rate_coefficient_for_Maxwellian_electrons_m³_per_s": {"kT = 2 eV": {"value": 1.4e-16, "with_the_methods'_highest_and_lowest_ionisation_energies": [1.4e-16, 1.7e-16]}, "kT = 3 eV": {"value": 1.4e-15, "with_the_methods'_highest_and_lowest_ionisation_energies": [1.3e-15, 1.5e-15]}, "kT = 5 eV": {"value": 1e-14, "with_the_methods'_highest_and_lowest_ionisation_energies": [1e-14, 1.1e-14]}, "kT = 10 eV": {"value": 5.9e-14, "with_the_methods'_highest_and_lowest_ionisation_energies": [5.9e-14, 6.1e-14]}}, "on_G₀W₀'s_levels": {"G₀W₀_levels_[binding_eV,kinetic_eV,electrons,make-up]": [[10.6, 31.3, 2, "76% C 2p"], [12.5, 32.3, 2, "62% C 2p"], [14.0, 49.6, 2, "39% F 2p, 34% C 2p"], [14.2, 25.9, 4, "58% C 2p, 36% H 1s"], [14.2, 56.0, 2, "52% F 2p, 28% C 2p"], [14.6, 47.5, 2, "41% F 2p, 32% C 2p"], [14.7, 54.9, 2, "53% F 2p, 27% C 2p"], [16.1, 69.9, 2, "80% F 2p"], [22.3, 32.8, 4, "52% C 2s, 38% H 1s"], [35.6, 104.7, 2, "89% F 2s"], [278.8, 435.5, 4, "99% C 1s", "DFT's"], [672.3, 1012.9, 2, "100% F 1s", "DFT's"]], "BEB_cross_section_Å²": {"12 eV": 0.172, "15 eV": 0.91, "20 eV": 3.25, "30 eV": 6.61, "50 eV": 9.4, "70 eV": 10.1, "100 eV": 9.89, "200 eV": 7.97, "500 eV": 4.73, "1000 eV": 2.88}, "its_peak": {"eV": 77, "Å²": 10.1}, "BEB_rate_coefficient_for_Maxwellian_electrons_m³_per_s": {"kT = 2 eV": 1.4e-16, "kT = 3 eV": 1.4e-15, "kT = 5 eV": 1.1e-14, "kT = 10 eV": 6.4e-14}, "agreement": "Its first level, at 10.55 eV, is 3% above ωB97M-V's vertical ionisation energy. Its peak is 8% above that on Hartree–Fock's levels, and its rate at kT = 3 eV is 6% above theirs."}, "in_ωB97M-V": {"dipole_moment_D": 1.91, "mean_polarisability_Å³": 7.52}, "atoms_in_ωB97X-D3(BJ)_Å": "Al 0.000 0.000 0.000; C -1.898 0.133 -0.396; H -2.472 -0.613 0.163; H -2.083 -0.063 -1.458; H -2.308 1.121 -0.167; C 1.190 1.466 0.460; H 0.681 2.241 1.040; H 1.568 1.948 -0.449; H 2.059 1.125 1.028; F 0.673 -1.521 -0.096", "run_times": ["ωB97X-D3(BJ) relaxations of a neutral species, with its vibrations, and its single points in four functionals and with spin–orbit coupling, and its ions at that structure, its Hartree–Fock orbitals and its dipole in small fields, in PySCF (10 atoms): 361 s on 4 vCPUs (AMD EPYC).", "ωB97X-D3(BJ) single points of a neutral and its cation, with the neutral's Hartree–Fock orbitals and G0W0 levels, in PySCF (10 atoms): 29 s on 4 vCPUs (Intel Xeon)."]}